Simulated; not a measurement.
{"formula": "Mn5PdS8", "space_group": "F-43m", "property": "magnetocrystalline anisotropy and orbital moments", "method": {"name": "r²SCAN with spin–orbit coupling, by second variation with a local stand-in for r²SCAN's exchange–correlation kernel in the spins' response", "program": "dft", "known_error": "We haven't tested its orbital moments against measurements."}, "notes": ["Orbital moments are means over a site's atoms, within atomic spheres, in second variation, and positive where parallel to the atom's spin.", "The finest k-mesh has 216 points, with 144 empty bands and a smearing of 0.1 eV.", "The remaining notes are on the crystal's structure and ground state.", "Without a U, r²SCAN can turn an insulating sulfide or selenide with moments into a metal, as r²SCAN did GaV₄S₈ in our tests, though most such metals had no gap in HSE06 either.", "r²SCAN can give a metal moments that are too large, or that the real one lacks, and can choose the wrong order.", "r²SCAN's large moments on Mn made several metals' volumes over 5% too large in our tests."], "caution": "The crystal's structure or ground state is in some doubt; see the notes after the results.", "values": {"anisotropy_constant_MJ_per_m3": null, "spin_magnetisation_T": 0.41, "orbital_moments_μB": {"spins along a": {"Mn1": 0.002, "Pd": 0.072}}}, "structure": {"cell": {"a": 10.07}, "sites": [["Mn", "4a", 0, 0, 0], ["Mn", "16e", 0.6245, 0.6245, 0.6245], ["Pd", "4c", 0.25, 0.25, 0.25], ["S", "16e", 0.3852, 0.3852, 0.3852], ["S", "16e", 0.8655, 0.8655, 0.8655]], "relaxed_in": "r²SCAN", "starting_structure": "a calculated one from the Alexandria database"}, "ground_state": {"method": "r²SCAN", "program": "dft", "energy_above_hull_meV_per_atom": 36, "magnetic_order": "ferrimagnetic"}, "notes_on_the_results": {"notes": ["In the calculated order, spins are parallel out to 3.57 Å, and opposed in all of the Mn2–Pd pairs at 4.17 Å and in all of the Mn1–Mn2 pairs at 4.18 Å. An element's sites are numbered as they come in the structure. The real crystal's pattern can be another.", "Spin–orbit coupling is added to the collinear state by second variation. In r²SCAN the spin moments within atomic spheres are Mn1 −3.96, Mn2 3.58, Pd −0.55, S1 −0.20, S2 −0.04 μB.", "The crystal and its order are cubic, so to second order in the coupling no direction is favoured. The fourth-order constant that is left isn't calculated. In a metal it is usually some hundredths of a MJ/m³, but can be much more where an atom has a large orbital moment.", "The remaining notes are on the crystal's structure and ground state.", "The Mn ions lie on a symmetry axis and, by a rough count from the net moment, may have their d level partly filled, and no run started from a Jahn–Teller distortion that alternates from ion to ion. So r²SCAN could have missed a gap that needs such a distortion, or an order of the orbitals or charges."]}, "run_times": {"this_property": ["r²SCAN single point with force-theorem magnetic anisotropy (14 atoms, 6×6×6 k-mesh, spin-polarised): 41 s on 16 vCPUs (AMD EPYC)."]}}